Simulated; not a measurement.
{"formula": "Al3CrO6", "space_group": "Pc", "property": "Bader charges", "method": {"name": "r²SCAN+U (U = 1 eV on Cr), with Bader's analysis of the density", "program": "our DFT code", "known_error": "In our tests on over 100 crystals, our DFT code's and VASP's mean charges of an element differed by 0.01 e in the median, and by about 0.3 e at most, in perchlorates, where our DFT code's match a calculation with all the electrons."}, "notes": ["Sites are numbered by element in the order of the structure's list, and are given only where an element's atoms differ by 0.05 e or more.", "A Bader charge is not an oxidation state: in a salt it's usually smaller, and in an alloy it also counts how the atoms share the space.", "Our own script averages the atoms' charges, and gives any maximum of the density on a bond between two like atoms of a non-metal or metalloid to those atoms.", "The remaining notes are on the crystal's structure and ground state.", "In our tests on oxides, the gap in r²SCAN with a U missed measured ones by 0.5 eV on average, and was about as often too wide as too narrow.", "r²SCAN+U can choose the wrong magnetic order, or give one to a crystal that really has none."], "values": {"mean_charges_e": {"Al": 2.59, "Cr": 1.86, "O": -1.6}, "charges_of_unlike_sites_e": {"O1": -1.72, "O2": -1.6, "O3": -1.6, "O4": -1.48, "O5": -1.61, "O6": -1.61}, "mean_basin_volumes_Å3": {"Al": 3.2, "Cr": 7.5, "O": 11.9}}, "structure": {"cell": {"a": 5.186, "b": 4.821, "c": 7.096, "beta": 95.73}, "sites": [["Al", "2a", 0, 0.0016, 0], ["Al", "2a", 0.09, 0.4976, 0.7058], ["Al", "2a", 0.4932, 0.4983, 0.5025], ["Cr", "2a", 0.595, 0.0019, 0.2031], ["O", "2a", 0.141, 0.3429, 0.9496], ["O", "2a", 0.2842, 0.1994, 0.5972], ["O", "2a", 0.442, 0.3623, 0.2573], ["O", "2a", 0.6478, 0.1643, 0.9551], ["O", "2a", 0.7945, 0.3099, 0.599], ["O", "2a", 0.9555, 0.154, 0.2581]], "relaxed_in": "r²SCAN+U (U = 1 eV on Cr)", "starting_structure": "a calculated one from the Materials Project"}, "ground_state": {"method": "r²SCAN+U", "program": "our DFT code", "energy_above_hull_meV_per_atom": 17, "magnetic_order": "antiferromagnetic"}, "run_times": {"this_property": ["Our DFT code, r²SCAN+U single point with Bader charges (40 atoms, 112 k-points, spin-polarised): 50 s on 16 vCPUs (AMD EPYC)."]}}